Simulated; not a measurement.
{"material": "amorphous SiO₂/largely crystalline HfO₂ with an oxide layer of 50% Ge and 50% La, at 3.6×10¹⁴ cations/cm²", "family": "thinner and thicker dipole layers between amorphous silica and largely crystalline hafnia", "design": {"dopant": "La", "codopant": "Ge", "share": 50, "cations": 4}, "added_cations_1e14_per_cm2": {"Ge": 1.81, "La": 1.81}, "method": "Learned potentials made this structure. NEP89 quenched the two films, and PET-MAD relaxed them, and then, with every mass set to 25 u, melted the middle of the stack at 5000 K, held it at 3200 K for 4.5 ps, cooled it to 1400 K in 9 ps and then to 100 K, and relaxed it. r²SCAN at 500 eV (PAW, Γ point, dipole correction) then relaxed it for up to 12 steps, towards 0.12 eV/Å. Atoms tagged 0 stayed where the potentials put them, and those tagged 2 moved as one body. The undoped stacks' and crystalline oxides' values were calculated beforehand in the DFT code, with the same PAW files. A threshold shift is the vacuum step of a blank, which is the same stack with a layer of HfO₂, less this stack's. The blank's layer has as many cations as this one. What HSE06 adds to the blank is taken from a blank with eight. No cell was tested for whether bonds still join the silica to the hafnia.", "check_against_measurements": "At this dose the method failed its check. With La, Al and Y, mean shifts from the blank were 0.165 V off, where predicting no shift gives 0.166, though the three came out in the measured order. From the stack with no layer, which wasn't the check's zero, they were 0.05 V off. The measured values were interpolated or scaled from other doses, and the other elements and quantities are unchecked at this one. No measured shift was compared for Ge. Measured with La alone, in other stacks: −55 mV for each 10¹⁴/cm² (Suarez-Segovia et al., IEEE Electron Device Letters), and −0.35 V from a cap of unknown dose (Sato et al., VLSI Symposium 2008).", "limits": "There is no silicon channel, gate metal or fixed charge, and the layer was put at the interface by hand. The potentials have no explicit long-range electrostatics. PET-MAD's energies favour large dipoles more than r²SCAN's do, so it probably exaggerates differences between layers. The slab's free faces can set its gap. The melt's height is fixed by an assumed volume for each oxide, which the added thickness mostly repeats.", "note": "This is one small glass. Its step scatters from glass to glass by 0.6 to 1.2 V, depending on the layer, so only the mean of many is a prediction. A state's shares are as the DFT code divides it among the atoms, and another division would give other shares.", "zero_of_the_shifts": "The blank only adds HfO₂ to HfO₂, which should shift nothing, yet its vacuum step lies 0.21 ± 0.05 V from that of the stack with no layer, for an unknown cause. So the zero of these shifts is unsure by about that much, and those from the blank were mostly more negative than the measured ones.", "threshold_shift_of_all_cells_V": {"mean": -0.225, "standard_error": 0.069, "cells": 127, "mean_from_the_stack_with_no_layer": -0.007}, "r2SCAN": {"vacuum_step_hafnia_less_silica_eV": -1.108, "slab_gap_eV": 4.014, "highest_filled_state_shares": {"O": 0.94, "Si": 0.0, "Hf": 0.06, "La": 0.0, "Ge": 0.0}, "lowest_empty_state_shares": {"O": 0.57, "Si": 0.04, "Hf": 0.15, "La": 0.12, "Ge": 0.11}, "threshold_shift_V": -0.011, "largest_force_left_eV_per_angstrom": 0.11, "dopants": {"Ge": {"effective_coordination_number": 3.85, "oxygen_bond_angstrom": 1.752, "share_of_its_oxygens_on_Si": 0.38, "share_of_its_oxygens_on_Hf": 0.75}, "La": {"effective_coordination_number": 5.16, "oxygen_bond_angstrom": 2.416, "share_of_its_oxygens_on_Si": 0.5, "share_of_its_oxygens_on_Hf": 0.5}}, "Si_O_Si_bridges": 46, "oxygens_on_one_Si": 5, "O_O_bonds": 0}, "HSE06_on_that_structure": {"vacuum_step_hafnia_less_silica_eV": -1.175, "slab_gap_eV": 5.091}, "structure_from_the_learned_potentials": {"cell_angstrom": [10.5, 10.5, 28.0], "elements": "O O O O Si O O Si O O O Si O O Si O O Si O O O O O O O O O O Si O Si O Si O O Si O Si O O O O Si O Si O O Si O O Si Si Si O O Si O O O O O Si Si O Si Si O Si Si Si O O O O O O O O O O O Hf Hf O Hf Hf O O O O O O O O O O O O O Hf O Hf O Hf O O O Hf O O O O Hf O O O O O Hf O Hf O Hf Hf Hf Hf Hf Hf Hf Hf O O O Hf Hf O O Hf O O O Hf O Hf O O O La Ge O O Ge La O O", "tags": "10111101010011110011001101001001100010001001010101010111000000010100100111211111222121211122212122222212121112221111221211211111212212222222111211111111111", "positions_angstrom": [[1.117, 1.937, 9.976], [8.316, 8.392, 5.476], [4.526, 3.909, 11.684], [1.332, 0.143, 12.559], [0.666, 0.818, 11.147], [9.502, 7.481, 15.038], [6.318, 6.711, 5.297], [4.175, 2.315, 11.723], [1.421, 1.264, 5.551], [6.469, 0.811, 10.072], [6.534, 1.057, 5.976], [5.37, 5.598, 5.989], [4.659, 9.36, 10.357], [4.445, 5.017, 9.46], [8.665, 9.608, 11.32], [0.034, 2.253, 12.108], [9.181, 1.003, 5.617], [1.27, 0.757, 8.848], [7.446, 10.255, 12.204], [7.911, 2.342, 11.644], [0.269, 9.429, 5.752], [5.67, 9.144, 5.784], [8.017, 6.517, 12.885], [3.291, 7.378, 9.298], [2.613, 5.385, 7.592], [6.709, 5.165, 10.981], [7.86, 4.992, 8.153], [8.038, 2.604, 7.334], [5.092, 5.222, 10.918], [3.978, 0.631, 5.752], [2.709, 4.539, 6.208], [9.025, 6.097, 10.204], [3.844, 7.996, 10.718], [3.137, 3.019, 6.505], [5.168, 0.045, 8.049], [8.206, 8.943, 8.376], [1.316, 10.118, 10.006], [0.126, 0.5, 6.135], [1.202, 4.577, 5.616], [2.591, 0.856, 7.921], [3.127, 2.059, 12.885], [9.595, 8.329, 7.798], [6.825, 8.054, 6.058], [4.678, 6.745, 11.39], [2.78, 1.459, 6.42], [4.043, 1.486, 10.296], [8.992, 4.563, 5.814], [8.133, 5.7, 11.521], [10.44, 6.802, 5.823], [5.55, 1.59, 12.404], [10.389, 5.257, 6.296], [2.199, 9.348, 13.061], [3.793, 6.082, 8.433], [9.605, 0.328, 10.89], [9.443, 3.577, 9.866], [6.88, 1.145, 11.591], [3.939, 5.173, 5.32], [8.042, 10.459, 7.811], [7.034, 8.044, 7.687], [0.086, 0.824, 7.747], [4.993, 6.322, 7.39], [9.786, 8.22, 6.182], [7.77, 4.099, 6.804], [8.142, 8.848, 9.993], [9.235, 4.966, 9.023], [4.992, 0.29, 9.634], [6.305, 4.276, 6.145], [5.329, 0.082, 6.426], [9.318, 3.069, 11.397], [7.97, 1.132, 6.699], [10.423, 5.112, 7.931], [2.774, 8.437, 11.874], [6.276, 3.067, 15.069], [7.647, 9.046, 17.348], [5.744, 7.074, 22.649], [9.608, 6.758, 19.008], [4.598, 3.495, 19.086], [0.597, 5.483, 14.077], [5.297, 0.027, 18.961], [3.321, 9.714, 14.238], [8.507, 1.823, 20.886], [1.787, 8.82, 22.275], [4.373, 0.071, 21.176], [4.421, 5.195, 17.027], [9.621, 3.573, 21.175], [5.653, 5.392, 18.562], [5.785, 5.317, 20.693], [9.456, 8.662, 12.365], [9.241, 3.46, 14.846], [9.452, 10.374, 14.914], [8.186, 7.069, 22.701], [2.935, 0.07, 22.699], [3.258, 5.321, 20.887], [8.102, 5.495, 16.04], [0.494, 7.072, 22.647], [4.646, 7.171, 19.062], [5.744, 3.57, 22.65], [0.537, 8.819, 20.69], [2.935, 3.57, 22.703], [1.786, 5.32, 22.275], [8.186, 0.07, 22.699], [7.039, 8.819, 22.276], [10.445, 1.585, 16.729], [1.787, 1.818, 22.275], [2.094, 8.55, 16.614], [0.535, 5.321, 20.689], [10.168, 8.785, 17.321], [9.049, 0.046, 17.077], [7.545, 1.464, 17.203], [3.258, 1.822, 20.886], [8.509, 8.82, 20.886], [8.506, 5.321, 20.885], [8.757, 7.181, 17.254], [9.953, 3.582, 19.071], [1.838, 3.618, 18.238], [4.681, 1.872, 17.079], [8.186, 3.572, 22.702], [5.785, 1.812, 20.693], [1.23, 6.868, 15.308], [0.534, 1.812, 20.691], [3.511, 3.504, 17.199], [4.971, 8.946, 16.517], [7.038, 1.819, 22.277], [5.834, 8.673, 18.366], [1.248, 8.85, 18.55], [0.673, 5.353, 18.653], [0.651, 1.859, 18.601], [7.72, 3.384, 16.239], [4.372, 3.572, 21.179], [5.982, 1.907, 18.562], [2.935, 7.07, 22.7], [5.786, 8.818, 20.692], [2.719, 2.788, 15.505], [9.623, 0.071, 21.174], [7.038, 5.32, 22.277], [3.258, 8.82, 20.886], [0.495, 3.572, 22.645], [4.373, 7.072, 21.176], [5.745, 0.072, 22.648], [0.494, 0.071, 22.647], [9.685, 0.332, 18.983], [9.119, 5.431, 14.254], [0.224, 5.953, 16.772], [9.623, 7.071, 21.174], [1.824, 6.965, 18.867], [1.048, 8.535, 13.952], [1.893, 0.24, 18.643], [4.639, 1.52, 14.738], [3.564, 8.5, 15.663], [6.912, 3.822, 18.067], [3.192, 6.971, 14.9], [9.758, 8.928, 14.052], [0.732, 2.255, 14.497], [9.06, 4.471, 12.23], [6.991, 6.833, 18.186]]}, "structure_after_r2SCAN": {"cell_angstrom": [10.5, 10.5, 28.0], "elements": "O O O O Si O O Si O O O Si O O Si O O Si O O O O O O O O O O Si O Si O Si O O Si O Si O O O O Si O Si O O Si O O Si Si Si O O Si O O O O O Si Si O Si Si O Si Si Si O O O O O O O O O O O Hf Hf O Hf Hf O O O O O O O O O O O O O Hf O Hf O Hf O O O Hf O O O O Hf O O O O O Hf O Hf O Hf Hf Hf Hf Hf Hf Hf Hf O O O Hf Hf O O Hf O O O Hf O Hf O O O La Ge O O Ge La O O", "tags": "10111101010011110011001101001001100010001001010101010111000000010100100111211111222121211122212122222212121112221111221211211111212212222222111211111111111", "positions_angstrom": [[1.135, 1.928, 9.975], [8.316, 8.392, 5.476], [4.517, 3.878, 11.656], [1.344, 0.13, 12.537], [0.664, 0.797, 11.133], [9.601, 7.409, 14.966], [6.318, 6.711, 5.297], [4.184, 2.285, 11.693], [1.421, 1.264, 5.551], [6.499, 0.805, 10.039], [6.534, 1.057, 5.976], [5.37, 5.598, 5.989], [4.737, 9.327, 10.347], [4.446, 5.011, 9.449], [8.674, 9.582, 11.305], [0.04, 2.229, 12.075], [9.181, 1.003, 5.617], [1.27, 0.757, 8.848], [7.457, 10.241, 12.185], [7.922, 2.338, 11.626], [0.269, 9.429, 5.752], [5.67, 9.144, 5.784], [8.04, 6.489, 12.877], [3.314, 7.386, 9.279], [2.613, 5.385, 7.592], [6.707, 5.134, 10.98], [7.86, 4.992, 8.153], [8.038, 2.604, 7.334], [5.091, 5.199, 10.91], [3.978, 0.631, 5.752], [2.709, 4.539, 6.208], [9.019, 6.091, 10.197], [3.884, 7.985, 10.694], [3.137, 3.019, 6.505], [5.168, 0.045, 8.049], [8.206, 8.943, 8.376], [1.299, 10.105, 9.988], [0.126, 0.5, 6.135], [1.202, 4.577, 5.616], [2.591, 0.856, 7.921], [3.147, 2.005, 12.855], [9.595, 8.329, 7.798], [6.825, 8.054, 6.058], [4.682, 6.723, 11.379], [2.78, 1.459, 6.42], [4.052, 1.448, 10.276], [8.992, 4.563, 5.814], [8.128, 5.682, 11.512], [10.44, 6.802, 5.823], [5.57, 1.574, 12.354], [10.389, 5.257, 6.296], [2.241, 9.344, 13.009], [3.793, 6.082, 8.433], [9.601, 0.31, 10.877], [9.448, 3.564, 9.838], [6.909, 1.131, 11.556], [3.939, 5.173, 5.32], [8.042, 10.459, 7.811], [7.034, 8.044, 7.687], [0.086, 0.824, 7.747], [4.993, 6.322, 7.39], [9.786, 8.22, 6.182], [7.77, 4.099, 6.804], [8.127, 8.835, 9.984], [9.235, 4.966, 9.023], [5.02, 0.269, 9.63], [6.305, 4.276, 6.145], [5.329, 0.082, 6.426], [9.33, 3.052, 11.369], [7.97, 1.132, 6.699], [10.423, 5.112, 7.931], [2.794, 8.453, 11.804], [6.457, 2.957, 14.998], [7.782, 8.974, 17.256], [5.896, 7.015, 22.531], [9.768, 6.711, 18.901], [4.737, 3.444, 18.975], [0.698, 5.435, 13.97], [5.421, -0.041, 18.852], [3.393, 9.686, 14.155], [8.659, 1.764, 20.768], [1.939, 8.76, 22.157], [4.525, 0.012, 21.058], [4.572, 5.137, 16.903], [9.772, 3.514, 21.058], [5.799, 5.333, 18.445], [5.937, 5.258, 20.575], [9.481, 8.616, 12.308], [9.386, 3.409, 14.742], [9.474, 10.299, 14.83], [8.338, 7.01, 22.583], [3.086, 0.011, 22.582], [3.41, 5.262, 20.77], [8.24, 5.403, 15.978], [0.645, 7.013, 22.529], [4.792, 7.112, 18.938], [5.896, 3.511, 22.533], [0.688, 8.76, 20.572], [3.086, 3.511, 22.585], [1.938, 5.261, 22.157], [8.337, 0.011, 22.581], [7.191, 8.76, 22.158], [10.562, 1.526, 16.614], [1.939, 1.759, 22.157], [2.238, 8.487, 16.509], [0.687, 5.262, 20.571], [10.31, 8.72, 17.192], [9.179, -0.03, 16.98], [7.677, 1.375, 17.131], [3.409, 1.763, 20.769], [8.661, 8.761, 20.768], [8.658, 5.262, 20.767], [8.889, 7.109, 17.162], [10.094, 3.516, 18.952], [1.974, 3.549, 18.136], [4.805, 1.812, 16.986], [8.337, 3.513, 22.585], [5.937, 1.753, 20.575], [1.347, 6.81, 15.202], [0.686, 1.752, 20.573], [3.657, 3.46, 17.12], [5.11, 8.878, 16.379], [7.189, 1.76, 22.159], [5.968, 8.614, 18.25], [1.377, 8.777, 18.44], [0.828, 5.293, 18.541], [0.795, 1.788, 18.486], [7.898, 3.284, 16.164], [4.524, 3.513, 21.061], [6.117, 1.839, 18.457], [3.086, 7.011, 22.583], [5.937, 8.759, 20.575], [2.886, 2.772, 15.419], [9.775, 0.012, 21.056], [7.189, 5.261, 22.159], [3.409, 8.761, 20.768], [0.646, 3.513, 22.527], [4.524, 7.013, 21.058], [5.896, 0.012, 22.531], [0.645, 0.012, 22.529], [9.833, 0.261, 18.88], [9.22, 5.378, 14.186], [0.362, 5.868, 16.657], [9.775, 7.012, 21.056], [1.985, 6.895, 18.737], [1.111, 8.498, 13.879], [2.035, 0.171, 18.511], [4.755, 1.453, 14.69], [3.689, 8.431, 15.545], [7.045, 3.746, 17.961], [3.303, 6.924, 14.752], [9.821, 8.862, 13.988], [0.898, 2.266, 14.409], [9.08, 4.454, 12.19], [7.136, 6.768, 18.092]]}, "run_times": ["melt and quench of 2 cells with the learned potential PET-MAD, 64 runs (155 atoms): 2,180 to 5,433 s each on 4 vCPUs (AMD EPYC, Intel Xeon).", "r²SCAN relaxation, 128 runs (155 atoms): 104 to 811 s each on 16 vCPUs (AMD EPYC, Intel Xeon).", "HSE06 single point, 4 runs (155 atoms): 494 to 588 s each on 16 vCPUs (AMD EPYC)."]}